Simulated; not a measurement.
{"formula": "Bi3AlO6", "space_group": "Cmc2_1", "property": "second-order optical susceptibility", "method": {"name": "r²SCAN perturbation theory to third order, for the electrons at low frequency with the ions held", "program": "The DFT code, with our own scripts for the figures over directions", "known_error": "In our tests on 17 crystals with gaps over 1.5 eV in r²SCAN, a main entry was typically 15% from the one measured with infrared light and at worst 3 times it, in NaNO₂, and small entries were far rougher."}, "notes": ["The response has local fields but no excitons, and keeps r²SCAN's own gap, which is about 3.1 eV on its k-mesh, though a mesh can miss the band edges.", "d is half of χ⁽²⁾, in Voigt's notation with x, y and z along a, b and c. Symmetry, and Kleinman's at low frequency, gives the entries that aren't listed, and all change sign in the inverted crystal.", "A powder's d is Kurtz and Perry's root mean square over orientations, which ignores phase matching. The largest d is a size, without its sign.", "Where a cation has a lone pair, as Pb, Bi and Sn can, r²SCAN can greatly overstate the polar distortion, as it did in PbTiO₃ and Sn₂P₂S₆.", "The tests that give the known error had no compound of Bi.", "The values leave out spin–orbit coupling.", "The remaining notes are on the crystal's structure and ground state.", "With spin–orbit coupling a gap in r²SCAN is usually too narrow, so it needn't be nearer the real one than the gap without."], "caution": "Some of these results are doubtful; see the notes after them.", "values": {"powder_d_pm_per_V": 5.01, "largest_d_with_pump_and_harmonic_polarised_alike_pm_per_V": 6.31, "light_polarised_for_that_d": "at θ = 58° from z and φ = 90° from x", "d_pm_per_V": {"d32": 5.89, "d31": 4.74, "d33": -2.84}, "refractive_indices_for_light_polarised": {"along a": 2.385, "along b": 2.344, "along c": 2.345}, "miller_ratio_pm_per_V": 0.053}, "structure": {"cell": {"a": 9.379, "b": 11.699, "c": 5.453}, "sites": [["Bi", "4a", 0, 0.1037, 0], ["Bi", "8b", 0.1919, 0.3851, -0.0128], ["Al", "4a", 0, 0.3031, 0.5456], ["O", "4a", 0, 0.2757, 0.2301], ["O", "4a", 0, 0.4387, 0.6906], ["O", "8b", 0.1574, 0.246, 0.6874], ["O", "8b", 0.1538, 0.028, 0.2507]], "relaxed_in": "r²SCAN", "starting_structure": "a calculated one from the Alexandria database"}, "ground_state": {"method": "r²SCAN", "program": "dft", "energy_above_hull_meV_per_atom": 85, "magnetic_order": "none"}, "notes_on_the_results": {"notes": ["Miller's ratio is the powder's d over the cube of the mean linear susceptibility. The run bounds its own numerical error at 0.01 pm/V in an entry of d.", "A vibration at Γ is imaginary, at 121i cm⁻¹, so in r²SCAN the crystal would distort, unless zero-point motion or heat holds it. The values are for the structure as it stands.", "The remaining notes are on the crystal's structure and ground state.", "Without spin–orbit coupling, a wide gap in r²SCAN of an oxide of Bi is typically within about 10% of the measured edge of absorption."]}, "run_times": {"this_property": ["r²SCAN DFPT Raman tensors and χ⁽²⁾ with their ground state (20 atoms, 3×3×3 k-mesh, 36-point k-mesh for the density and further k-points of its own for the field's response): 2.6 min on 16 vCPUs (AMD EPYC)."]}}